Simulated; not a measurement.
{"material": "amorphous Si₅₄C₃₈H₈ at 2.327 g/cm³", "family": "covalent amorphous films", "design": {"base": "Si", "second": "H", "second_percent": 8, "third": "C", "third_percent": 38, "fourth": null, "fourth_percent": 0, "packing": 94}, "nominal_atomic_percent": {"C": 38.0, "H": 8.0, "Si": 54.0}, "method": "One cell of this glass, which learned potentials quenched from the melt and DFT then relaxed. One cell's values scatter about the glass's. Springs hindered gas molecules from forming while it was hot, and where there is Si they also hinder any O from bonding to C or H. The density is an input. So fast a quench leaves far more dangling bonds than a real film has, and the composition may really crystallise or unmix. VASP then calculated the cells in r²SCAN+rVV10 at one k-point, without spin. A cell counts as relaxed if no force is over 0.15 eV/Å. A learned potential proposes how the ions follow a strain or a field, and directions in which it slides are pinned. That can leave one cell's modulus a fifth too high. The moduli are Voigt's averages, an upper bound. Neighbours are counted within 0.4 Å of the sum of their covalent radii but not across four-membered rings, and their means are over the atoms other than hydrogen. The mean bond length averages each kind of bond's median, and leaves out bonds to hydrogen. The formation energy is from the elements' crystals and molecules, whose runs had their own cutoff and k-meshes, with no correction. The electrons' responses are plain r²SCAN's. The spectrum is of independent electrons on a finer mesh, with the empty bands raised by HSE06's shift. The index is at 633 nm, from ε∞ in a finite field, with that spectrum's dispersion. A defect's absorption can pull a cell's index below √ε∞.", "check_against_measurements": {"summary": "Against measurements on deposited films, at their measured densities, this method's mean error, and its root-mean-square error in a change, were: Young's modulus 15% high and 31% (9 cases, and 4 with no value); index 31% high and 76% (10 cases, and 7 with no value); dielectric constant κ 4% low and 23% (13 cases, and 1 with no value). Over amorphous materials of all sorts, they were 1% high and 2% for 50 bond lengths, and 1% high and 13% for 53 coordination numbers. The index did no better than predicting no change. No formation energy or thermal conductivity was compared.", "properties": {"Young's modulus": {"bar": "missed, with an error in a change of 31%, against a bar of 22% and 143% for predicting no change", "least_change_taken_as_resolved": "37%"}, "dielectric constant κ": {"bar": "missed, with an error in a change of 23%, against a bar of 15% and 40% for predicting no change", "least_change_taken_as_resolved": "27%"}, "mean bond length": {"bar": "missed, with an error in a change of 2.7% among films, against a bar of 2% and 22% for predicting no change", "least_change_taken_as_resolved": "4%"}, "mean coordination number": {"bar": "missed, with an error in a change of 13% (15% among films), against a bar of 10% and 69% for predicting no change", "least_change_taken_as_resolved": "17%"}}, "failed": {"refractive index": "an error in a change of 76%, against a bar of 3.5% and 18% for predicting no change"}}, "atoms_in_the_cell": {"C": 40, "H": 8, "Si": 57}, "density_g_per_cm3": 2.327, "youngs_modulus_gpa": 165.514, "mean_coordination": 3.918, "mean_bond_length_angstrom": 1.989, "formation_energy_ev_per_atom": 0.222, "pressure_gpa": -4.976, "bulk_modulus_gpa": 82.357, "shear_modulus_gpa": 71.033, "hse06_gap_between_levels_at_gamma_ev": 0.196, "failures": ["It gave no response to a field. Its gap in r²SCAN is under 0.25 eV, which is too narrow for a finite field."], "structure_from_the_learned_potential": {"cubic_cell_side_angstrom": 11.424, "positions_angstrom": {"C": [[9.021, 1.859, 10.659], [6.031, 8.399, 10.166], [9.253, 9.113, 3.139], [6.684, 4.558, 5.743], [7.886, 7.507, 4.877], [3.801, 3.755, 0.324], [7.825, 3.887, 8.511], [5.35, 4.601, 2.79], [9.634, 5.285, 6.37], [10.473, 10.663, 0.809], [8.145, 6.035, 2.192], [6.306, 5.423, 10.922], [8.296, 6.908, 8.76], [7.14, 9.329, 7.65], [1.199, 5.373, 10.658], [5.596, 6.335, 8.261], [1.034, 8.756, 10.538], [3.562, 7.068, 10.694], [10.835, 6.8, 8.955], [0.737, 2.487, 11.259], [8.203, 10.904, 5.469], [0.254, 0.372, 9.483], [5.792, 2.074, 9.93], [8.941, 8.092, 0.085], [7.71, 2.94, 3.661], [9.859, 9.778, 9.205], [9.408, 5.003, 10.946], [9.286, 2.36, 6.169], [7.001, 3.422, 0.924], [6.59, 8.749, 1.868], [4.569, 3.882, 7.674], [9.988, 8.36, 6.368], [7.482, 10.704, 10.776], [10.994, 3.522, 8.65], [10.164, 0.795, 3.632], [7.954, 0.397, 2.078], [10.995, 7.151, 1.615], [7.889, 0.693, 8.058], [2.551, 2.589, 9.315], [9.779, 3.229, 1.877]], "H": [[1.039, 1.689, 7.232], [2.636, 0.265, 10.974], [3.637, 8.19, 1.79], [1.064, 3.276, 2.464], [2.633, 4.396, 2.824], [4.585, 9.466, 6.451], [4.268, 1.204, 7.775], [0.563, 1.942, 5.376]], "Si": [[8.874, 1.855, 2.749], [5.85, 0.355, 10.913], [1.733, 7.826, 4.818], [8.087, 10.484, 8.979], [3.727, 4.727, 1.864], [10.635, 2.22, 4.865], [0.023, 6.728, 3.512], [8.2, 9.097, 6.138], [10.031, 8.902, 1.461], [11.223, 0.401, 2.161], [0.996, 7.04, 0.402], [10.79, 2.06, 9.961], [2.9, 8.755, 10.29], [8.76, 0.192, 0.363], [5.281, 6.718, 10.176], [8.826, 4.465, 3.125], [6.792, 0.531, 6.423], [7.716, 7.812, 3.001], [10.984, 10.823, 7.96], [9.381, 6.411, 0.829], [7.944, 5.334, 9.795], [3.277, 6.122, 5.586], [6.244, 2.875, 2.512], [3.266, 3.748, 6.24], [5.582, 9.8, 2.894], [2.195, 3.689, 10.866], [1.722, 1.205, 10.273], [4.317, 2.374, 8.703], [6.739, 7.78, 8.51], [6.269, 4.635, 7.577], [9.248, 0.577, 6.771], [8.793, 3.369, 0.333], [10.981, 5.105, 9.814], [5.49, 10.214, 7.379], [0.92, 7.828, 8.779], [9.723, 6.787, 7.461], [5.114, 4.891, 4.631], [9.786, 7.946, 4.538], [0.121, 2.615, 1.538], [8.103, 5.724, 5.367], [6.04, 0.543, 1.884], [2.421, 6.203, 9.488], [9.487, 3.734, 7.457], [9.523, 7.976, 9.71], [7.206, 8.925, 0.099], [6.675, 5.204, 1.398], [11.184, 10.282, 10.518], [4.884, 9.896, 9.752], [1.375, 2.973, 7.886], [7.609, 2.122, 9.253], [10.557, 4.779, 4.681], [8.8, 10.888, 3.655], [3.935, 5.677, 7.789], [5.543, 3.569, 11.13], [0.378, 8.901, 6.713], [7.472, 2.747, 5.458], [3.17, 6.926, 1.137]]}}, "structure_relaxed_by_dft": {"cubic_cell_side_angstrom": 11.424, "positions_angstrom": {"C": [[9.014, 1.857, 10.651], [6.045, 8.407, 10.16], [9.263, 9.102, 3.143], [6.684, 4.539, 5.74], [7.901, 7.508, 4.88], [3.79, 3.747, 0.339], [7.825, 3.89, 8.517], [5.35, 4.571, 2.795], [9.625, 5.285, 6.365], [10.455, 10.674, 0.808], [8.148, 6.028, 2.206], [6.301, 5.423, 10.93], [8.322, 6.897, 8.762], [7.152, 9.322, 7.65], [1.197, 5.378, 10.657], [5.611, 6.344, 8.265], [1.026, 8.77, 10.556], [3.57, 7.06, 10.704], [10.864, 6.808, 8.949], [0.735, 2.486, 11.254], [8.2, 10.909, 5.472], [0.258, 0.374, 9.473], [5.777, 2.074, 9.926], [8.941, 8.093, 0.086], [7.728, 2.955, 3.65], [9.858, 9.781, 9.208], [9.409, 5.002, 10.942], [9.277, 2.356, 6.182], [7.01, 3.417, 0.919], [6.58, 8.746, 1.875], [4.554, 3.899, 7.655], [9.995, 8.366, 6.365], [7.469, 10.704, 10.772], [10.998, 3.519, 8.632], [10.153, 0.809, 3.645], [7.94, 0.393, 2.073], [10.992, 7.142, 1.623], [7.858, 0.688, 8.057], [2.552, 2.606, 9.314], [9.791, 3.223, 1.865]], "H": [[1.027, 1.648, 7.246], [2.667, 0.281, 10.964], [3.598, 8.19, 1.802], [1.057, 3.233, 2.497], [2.622, 4.401, 2.841], [4.578, 9.428, 6.461], [4.241, 1.205, 7.77], [0.569, 1.986, 5.354]], "Si": [[8.876, 1.846, 2.735], [5.824, 0.347, 10.917], [1.764, 7.908, 4.777], [8.081, 10.482, 8.981], [3.719, 4.725, 1.877], [10.62, 2.233, 4.869], [0.045, 6.706, 3.504], [8.211, 9.111, 6.143], [10.027, 8.906, 1.457], [11.292, 0.351, 2.199], [0.995, 7.04, 0.404], [10.787, 2.058, 9.957], [2.873, 8.712, 10.229], [8.751, 0.191, 0.359], [5.289, 6.731, 10.183], [8.844, 4.448, 3.088], [6.782, 0.521, 6.415], [7.715, 7.811, 2.997], [10.99, 10.822, 7.957], [9.37, 6.41, 0.828], [7.947, 5.336, 9.802], [3.243, 6.145, 5.579], [6.255, 2.856, 2.508], [3.264, 3.763, 6.21], [5.652, 9.819, 2.974], [2.195, 3.692, 10.867], [1.728, 1.212, 10.272], [4.313, 2.382, 8.693], [6.763, 7.783, 8.52], [6.27, 4.639, 7.588], [9.24, 0.578, 6.789], [8.797, 3.367, 0.324], [10.981, 5.099, 9.807], [5.492, 10.197, 7.357], [0.937, 7.89, 8.782], [9.74, 6.795, 7.454], [5.096, 4.888, 4.632], [9.797, 7.944, 4.537], [0.125, 2.574, 1.549], [8.069, 5.731, 5.408], [6.018, 0.539, 1.89], [2.429, 6.196, 9.501], [9.479, 3.729, 7.461], [9.533, 7.979, 9.717], [7.197, 8.938, 0.105], [6.674, 5.202, 1.407], [11.181, 10.293, 10.531], [4.886, 9.886, 9.713], [1.372, 2.944, 7.878], [7.597, 2.118, 9.252], [10.534, 4.795, 4.678], [8.778, 10.884, 3.649], [3.939, 5.712, 7.77], [5.537, 3.571, 11.131], [0.388, 8.924, 6.71], [7.483, 2.739, 5.448], [3.173, 6.924, 1.137]]}}, "run_times": ["melt and quenches on learned NEPs in LAMMPS, and an anneal on PET-MAD-S 1.6, 6 runs (104 to 109 atoms): 2,993 to 4,641 s each on 4 vCPUs (AMD EPYC, Intel Xeon).", "r²SCAN+rVV10 relaxation in VASP, 6 runs (104 to 109 atoms): 336 to 1,426 s each on 16 vCPUs (AMD EPYC, Intel Xeon).", "r²SCAN response to a field in VASP, with no result, 3 runs: 76 to 4,784 s each on 16 vCPUs (AMD EPYC).", "r²SCAN+rVV10 elastic constants in VASP, 6 runs (104 to 109 atoms): 718 to 1,464 s each on 16 vCPUs (AMD EPYC, Intel Xeon).", "HSE06 levels in VASP, 4 runs (105 to 109 atoms): 81 to 413 s each on 16 vCPUs (AMD EPYC).", "r²SCAN optical spectrum in VASP, 4 runs (105 to 109 atoms): 469 to 520 s each on 16 vCPUs (AMD EPYC).", "r²SCAN response to a field in VASP (109 atoms): 1,532 s on 16 vCPUs (AMD EPYC).", "r²SCAN+rVV10 force constants in VASP (109 atoms): 714 s on 16 vCPUs (AMD EPYC)."]}